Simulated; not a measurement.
{"formula": "AmBr2", "space_group": "Pnma", "property": "effective masses", "method": {"name": "r²SCAN+rVV10 without spin–orbit coupling or phonons, as the bare bands' conductivity masses, averaged over each edge's carriers at 300 K", "program": "The DFT code and BoltzTraP2 26.3.1"}, "notes": ["A carrier's mass is the harmonic mean over directions.", "The distance to the next band is the least at one k-point, among the states within 0.1 eV of the edge.", "A density-of-states mass is that of one band with both spins which would hold as many carriers.", "The moments are held in their order, which a real crystal may have lost at 300 K. Another order, even of nearly the same energy, can halve or double a heavy mass.", "Values are capped at 50 mₑ. A heavier mass is only rough, and the interpolation's noise can make it far too light.", "In reality an actinide's 5f bands are much changed by spin–orbit coupling and by correlation, which are left out, so the figures for any edge that is made of them are only a rough guide.", "The remaining notes are on the crystal's structure and ground state.", "Nearly all the compounds of Am from which the hull is built are copies of like elements' compounds, so a missing competing phase is likelier than usual.", "In our tests against measurement, r²SCAN bound trivalent americium too weakly, by about 0.8 eV for each Am atom, and tetravalent by 0.4. So it can make americium divalent where it really isn't.", "r²SCAN puts the filled 5f levels of americium too high and the empty ones too low, so the real gap may be much wider than r²SCAN's, as it was by 1.5 to 2 eV in our tests of three dioxides.", "With spin–orbit coupling a gap in r²SCAN+rVV10 is usually too narrow, so it needn't be nearer the real one than the gap without.", "r²SCAN+rVV10 can choose the wrong magnetic order, or give one to a crystal that really has none."], "caution": "Some of these results are doubtful; see the notes after them.", "values": {"electron_mass_mₑ": 0.38, "electron_masses_by_direction_mₑ": {"along c": 0.3, "along a": 0.44, "along b": 0.45}, "electron_density_of_states_mass_mₑ": 0.22, "effective_density_of_conduction_states_at_300_K_per_cm3": 2.6e+18, "conduction_bottom_at": "Γ", "distance_to_the_next_conduction_band_of_its_spin_eV": 0.05, "distance_to_the_conduction_bottom_of_the_other_spin_eV": 0.51, "hole_mass_mₑ": 19, "hole_masses_by_direction_mₑ": {"along b": 8.2, "along c": 38, "along a": "over 50"}, "hole_density_of_states_mass_mₑ": 8.2, "effective_density_of_valence_states_at_300_K_per_cm3": 5.9e+20, "valence_top_at": "Γ", "distance_to_the_next_valence_band_of_its_spin_eV": 0.0, "distance_to_the_valence_top_of_the_other_spin_eV": "over 3"}, "structure": {"cell": {"a": 11.178, "b": 4.524, "c": 7.687}, "sites": [["Am", "4c", 0.1739, 0.25, 0.1329], ["Br", "4c", 0.3822, 0.25, 0.8811], ["Br", "4c", 0.3933, 0.25, 0.3755]], "relaxed_in": "r²SCAN+rVV10", "starting_structure": "a guess, made by putting other elements into another crystal's structure, with its cell estimated from like compounds, by learned potentials and a fit to DFT's volumes"}, "ground_state": {"method": "r²SCAN+rVV10", "program": "dft", "energy_above_hull_meV_per_atom": 15, "magnetic_order": "ferromagnetic"}, "notes_on_the_results": {"notes": ["Spin–orbit coupling, which is left out, takes much of r²SCAN+rVV10's gap, so the real masses may be far from these, and even several times lighter.", "Holes, whose edge lies at Γ: 8.22 mₑ along b, 38.4 along c and 90 along a, with a harmonic mean of 18.9. Their density-of-states mass, that of one band with both spins which would hold as many carriers as all their valleys do, is 8.23 mₑ. At the edge's own wavevector, the next band of its spin lies 0.03 eV lower. Among the states within 0.1 eV of the edge, that vertical distance falls to zero. The other spin's edge lies about 3.60 eV lower.", "The gap of these bands, 1.05 eV, is well under HSE06's, 2.27, so a light band's mass is probably too light.", "The remaining notes are on the crystal's structure and ground state.", "The crystal lies 15 meV per atom above another structure of this formula, one built by analogy with a form of EuBr₂, in space group P4/n."], "on_the_method": {"known_error": "We have no test on magnets or on bands as narrow as its holes', whose masses depend strongly on the functional, and whose real carriers often hop as small polarons."}}, "run_times": {"this_property": ["r²SCAN+rVV10 single point with band energies, 6 runs (12 atoms, 96 k-points, spin-polarised): from 45 s (bands at 36 k-points) to 4.7 min (bands at 320 k-points) on 16 vCPUs (Intel Xeon), summing to 11 min.", "BoltzTraP2, band interpolation and Boltzmann transport (12 atoms, 32 bands, 380 irreducible k-points): 20 s on 4 vCPUs (Intel Xeon).", "Together these used 3.1 vCPU-hours."]}}